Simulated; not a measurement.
{"formula": "YCoRuP2", "space_group": "I-4m2", "property": "Mössbauer parameters", "of": {"nucleus": "99Ru"}, "method": {"name": "r²SCAN", "program": "dft", "known_error": "In our tests its isomer shifts missed 11 measured ones by 0.06 mm/s on average, of a range of 1.9."}, "notes": ["The parameters are for atoms at rest. Velocities are for the γ ray of 89.4 keV. The coupling is eQVzz, for the excited level's tabulated quadrupole moment Q of +231 mb (Stone, IAEA, INDC(NDS)-0833, 2021).", "The isomer shift is against Ru metal, from the density at the nucleus by a straight line that is fitted to the measured shifts of 11 sites. Four of those are complex ions, which we calculated in salts of our own choice. We haven't compared this nucleus's calculated couplings with measured ones.", "The remaining notes are on the crystal's structure and ground state.", "r²SCAN puts the magnetic metals Cr, Fe and Co too low in energy beside many of their compounds, so one that has been made can seem unstable, most of all where that element is among its competing phases."], "values": {"sites": {"Ru": {"isomer_shift_mm_per_s": -0.36, "quadrupole_coupling_mm_per_s": -0.06, "Vzz_1e21_V_per_m2": -0.82, "asymmetry": 0, "Vzz_axis": "along c"}}}, "structure": {"cell": {"a": 3.87, "c": 9.698}, "sites": [["Y", "2a", 0, 0, 0], ["Co", "2c", 0, 0.5, 0.25], ["Ru", "2d", 0, 0.5, 0.75], ["P", "4e", 0, 0, 0.3776]], "relaxed_in": "r²SCAN", "starting_structure": "a calculated one from the Alexandria database"}, "ground_state": {"method": "r²SCAN", "program": "dft", "energy_above_hull_meV_per_atom": 62, "magnetic_order": "none"}, "notes_on_the_results": {"notes": ["By Löwdin's projections, Ru's d orbitals hold 7.58 electrons, and dxy + dx²−y² − (dxz + dyz)/2 − dz² is −0.08, with z along the axis of Vzz. These counts move charge from anions to cations, so they compare only between sites with like neighbours, and to about 0.03 electron. A positive imbalance makes Vzz more positive, but uneven p orbitals, which aren't counted, often outweigh it."]}, "run_times": {"this_property": ["r²SCAN single point with electric field gradients, 2 runs (5 atoms): 30 s (3,087 k-points) and 45 s (5,400 k-points) on 4 vCPUs (AMD EPYC).", "r²SCAN single point (5 atoms, 1,200 k-points): 16 s on 4 vCPUs (AMD EPYC).", "Together these used 6.1 vCPU-minutes."]}}